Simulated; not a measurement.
{"material": "amorphous SiO₂/largely crystalline HfO₂ with an oxide layer of Dy, at 10.9×10¹⁴ cations/cm²", "family": "thinner and thicker dipole layers between amorphous silica and largely crystalline hafnia", "design": {"dopant": "Dy", "codopant": null, "share": 50, "cations": 12}, "added_cations_1e14_per_cm2": {"Dy": 10.88}, "method": "Learned potentials made this structure. NEP89 quenched the two films, and PET-MAD relaxed them, and then, with every mass set to 25 u, melted the middle of the stack at 5000 K, held it at 3200 K for 4.5 ps, cooled it to 1400 K in 9 ps and then to 100 K, and relaxed it. r²SCAN in our DFT code at 500 eV (PAW, Γ point, dipole correction) then relaxed it for up to 12 steps, towards 0.12 eV/Å. Atoms tagged 0 stayed where the potentials put them, and those tagged 2 moved as one body. The undoped stacks' and crystalline oxides' values were calculated beforehand in our DFT code, with the same PAW files. A threshold shift is the vacuum step of a blank, which is the same stack with a layer of HfO₂, less this stack's. The learned potential is poor for open 4f shells, so it melted Y in place of Dy, and only the DFT relaxation tells the two apart. There Dy is trivalent, with its 4f electrons held in the core, so their levels are left out of the gap. The blank's layer has as many cations as this one. What HSE06 adds to the blank is taken from a blank with eight. No cell was tested for whether bonds still join the silica to the hafnia.", "check_against_measurements": "At this dose the method failed its check. With La, Al and Y, mean shifts from the blank were 0.37 V off, where predicting no shift gives 0.29, though the three came out in the measured order. From the stack with no layer, which wasn't the check's zero, they were 0.20 V off. The measured values were interpolated or scaled from other doses, and the other elements and quantities are unchecked at this one. Measured with Dy alone, in other stacks: about −0.25 V from a 1 nm cap, of which an unknown share reached the interface (Van Elshocht et al., Journal of Vacuum Science and Technology B 27, 209, 2009).", "limits": "There is no silicon channel, gate metal or fixed charge, and the layer was put at the interface by hand. The potentials have no explicit long-range electrostatics. PET-MAD's energies favour large dipoles more than r²SCAN's do, so it probably exaggerates differences between layers. The slab's free faces can set its gap. The melt's height is fixed by an assumed volume for each oxide, which the added thickness mostly repeats.", "note": "This is one small glass. Its step scatters from glass to glass by 0.6 to 1.2 V, depending on the layer, so only the mean of many is a prediction. A state's shares are as our DFT code divides it among the atoms, and another division would give other shares.", "caution": "Some of these results are doubtful; see the notes after them.", "zero_of_the_shifts": "The blank only adds HfO₂ to HfO₂, which should shift nothing, yet its vacuum step lies 0.41 ± 0.05 V from that of the stack with no layer, for an unknown cause. So the zero of these shifts is unsure by about that much, and those from the blank were mostly more negative than the measured ones.", "threshold_shift_of_all_cells_V": {"mean": -0.648, "standard_error": 0.07, "cells": 127, "mean_from_the_stack_with_no_layer": -0.243}, "r2SCAN": {"vacuum_step_hafnia_less_silica_eV": -0.265, "slab_gap_eV": 4.086, "highest_filled_state_shares": {"O": 0.95, "Si": 0.0, "Hf": 0.05, "Dy": 0.0}, "lowest_empty_state_shares": {"O": 0.61, "Si": 0.06, "Hf": 0.15, "Dy": 0.18}, "threshold_shift_V": -1.284, "largest_force_left_eV_per_angstrom": 0.111, "dopants": {"Dy": {"effective_coordination_number": 5.44, "oxygen_bond_angstrom": 2.278, "share_of_its_oxygens_on_Si": 0.29, "share_of_its_oxygens_on_Hf": 0.63}}, "Si_O_Si_bridges": 44, "oxygens_on_one_Si": 8, "O_O_bonds": 0}, "structure_from_the_learned_potentials": {"cell_angstrom": [10.5, 10.5, 31.0], "elements": "O Si O Si O O O Si O O Si Si O O Si Si O Si O Si O O O O O O Si O O Si Si O Si O O O O O O O O O Si O Si Si Si Si O O O O O O O O Si Si O O O O Si Si O O Si O O O O Si O O Hf O Hf O O O O O O O Hf Hf O Hf O O O O O O O O O O O Hf O Hf O O O Hf Hf O Hf O Hf O O O O Hf O O O O O Hf Hf Hf O Hf O Hf O O O O O Hf Hf O Hf Hf Hf O Hf O Hf O O O Dy O Dy O Dy Dy O O Dy O Dy Dy O O Dy O O Dy Dy O O O O Dy O O Dy O", "tags": "100110101110011100010110001110011100100000011001011110001000101100111110121121111111111222122111222222212111222122212121222111112221211222211122111111111111111111111111111111", "positions_angstrom": [[2.703, 4.738, 12.069], [8.084, 5.656, 6.877], [2.458, 1.23, 8.074], [1.395, 0.644, 12.47], [4.051, 6.249, 10.264], [4.621, 7.228, 5.782], [2.159, 3.068, 10.155], [8.967, 0.831, 7.462], [5.676, 8.866, 13.699], [6.111, 8.354, 11.009], [2.576, 3.196, 11.684], [7.81, 8.662, 7.079], [7.625, 8.585, 8.712], [8.706, 6.917, 11.021], [3.04, 6.296, 11.57], [6.73, 9.351, 9.884], [8.011, 5.58, 8.506], [2.859, 3.557, 6.044], [8.404, 7.239, 6.55], [6.172, 4.886, 12.991], [5.014, 1.647, 7.52], [5.34, 4.369, 14.272], [10.098, 3.763, 13.214], [6.356, 9.006, 6.447], [0.539, 3.223, 8.242], [4.599, 8.04, 8.246], [5.435, 2.68, 11.342], [9.127, 4.518, 10.725], [6.284, 6.462, 12.873], [5.016, 5.669, 6.196], [3.93, 6.607, 8.672], [7.416, 0.03, 10.822], [1.232, 7.378, 9.476], [3.449, 7.084, 12.874], [9.648, 1.973, 6.513], [4.716, 5.544, 7.774], [0.903, 0.617, 10.923], [10.43, 6.488, 9.23], [6.643, 5.344, 6.112], [5.637, 10.237, 9.036], [2.336, 6.854, 8.43], [2.965, 3.714, 7.656], [6.07, 1.26, 8.667], [6.142, 1.675, 12.433], [6.458, 8.024, 12.575], [10.417, 3.417, 6.723], [4.815, 8.59, 6.716], [9.34, 8.071, 11.988], [9.85, 0.458, 8.756], [9.617, 9.315, 10.987], [8.013, 8.429, 12.894], [1.735, 2.278, 12.738], [1.684, 7.008, 10.986], [3.967, 4.629, 5.45], [7.546, 1.38, 8.02], [0.984, 8.976, 9.322], [7.655, 1.019, 12.102], [3.644, 0.997, 6.932], [3.87, 9.921, 6.501], [9.304, 4.615, 6.493], [5.66, 4.249, 11.582], [1.226, 3.705, 5.741], [9.04, 5.86, 9.805], [8.933, 3.734, 12.148], [8.76, 9.914, 6.674], [3.258, 1.998, 5.685], [0.06, 10.129, 9.952], [8.02, 0.568, 13.565], [5.886, 2.319, 9.865], [7.65, 4.192, 13.148], [8.572, 2.238, 11.582], [2.073, 2.758, 8.608], [6.059, 7.344, 19.607], [3.266, 9.124, 23.729], [10.192, 1.591, 20.892], [8.339, 7.856, 21.831], [1.514, 8.009, 24.014], [2.973, 6.07, 20.599], [1.482, 8.421, 21.772], [3.035, 0.968, 17.951], [8.042, 2.723, 19.438], [0.646, 8.499, 18.905], [4.865, 2.701, 21.945], [2.236, 6.46, 15.638], [3.618, 1.299, 21.063], [3.371, 4.436, 21.605], [4.136, 9.937, 20.608], [10.265, 0.096, 25.117], [8.513, 4.194, 25.543], [5.012, 4.193, 25.55], [1.747, 3.225, 16.154], [8.516, 1.388, 25.492], [1.516, 9.448, 25.541], [5.039, 7.807, 21.95], [6.111, 4.564, 18.885], [5.364, 5.047, 21.315], [10.264, 9.124, 23.728], [8.513, 9.446, 25.543], [5.014, 6.636, 25.493], [3.266, 5.344, 25.119], [10.261, 1.346, 23.532], [3.266, 0.093, 25.12], [1.511, 6.638, 25.486], [10.445, 1.514, 18.818], [1.51, 1.389, 25.489], [9.999, 8.526, 20.76], [10.103, 4.759, 21.547], [8.992, 2.95, 21.863], [6.764, 0.094, 25.119], [3.267, 3.874, 23.728], [8.513, 2.758, 24.017], [9.367, 10.409, 21.083], [6.76, 3.875, 23.73], [3.266, 1.347, 23.537], [5.015, 9.445, 25.546], [8.72, 1.648, 17.753], [6.759, 6.598, 23.537], [10.453, 6.512, 20.667], [6.762, 9.125, 23.727], [1.423, 3.937, 22.011], [10.264, 6.596, 23.533], [8.513, 8.009, 24.017], [6.763, 5.343, 25.121], [5.034, 1.211, 17.582], [8.018, 5.129, 20.808], [4.666, 6.056, 18.687], [3.515, 9.281, 15.441], [9.559, 8.214, 17.499], [1.517, 4.196, 25.543], [3.266, 6.597, 23.535], [5.018, 1.388, 25.495], [5.406, 1.609, 19.659], [8.516, 6.635, 25.487], [6.368, 3.331, 20.431], [6.721, 6.612, 21.423], [10.265, 3.872, 23.728], [5.014, 8.007, 24.018], [1.516, 2.758, 24.016], [10.265, 5.344, 25.116], [9.8, 6.292, 17.707], [3.285, 8.131, 20.992], [5.031, 9.563, 17.798], [5.013, 2.757, 24.02], [6.763, 1.349, 23.535], [7.11, 0.559, 17.937], [8.019, 8.56, 16.187], [0.284, 2.463, 14.767], [0.346, 0.476, 13.669], [3.462, 4.8, 15.892], [8.228, 3.367, 16.777], [1.991, 7.996, 14.266], [1.816, 2.818, 18.356], [8.534, 8.713, 19.168], [5.036, 3.039, 16.745], [1.288, 6.241, 18.92], [2.994, 4.956, 18.081], [8.43, 4.782, 18.555], [5.722, 8.471, 16.061], [3.224, 7.756, 18.909], [0.472, 8.939, 16.167], [9.291, 9.702, 14.667], [0.108, 4.164, 19.604], [2.636, 10.181, 12.76], [6.442, 9.588, 19.521], [4.444, 0.098, 13.852], [1.642, 1.218, 21.086], [5.602, 0.831, 15.543], [9.494, 1.086, 15.981], [5.07, 6.492, 16.834], [2.51, 9.344, 17.49], [3.937, 2.318, 11.771], [3.219, 3.136, 20.104], [6.612, 2.817, 15.29], [10.435, 8.028, 13.162]]}, "structure_after_r2SCAN": {"cell_angstrom": [10.5, 10.5, 31.0], "elements": "O Si O Si O O O Si O O Si Si O O Si Si O Si O Si O O O O O O Si O O Si Si O Si O O O O O O O O O Si O Si Si Si Si O O O O O O O O Si Si O O O O Si Si O O Si O O O O Si O O Hf O Hf O O O O O O O Hf Hf O Hf O O O O O O O O O O O Hf O Hf O O O Hf Hf O Hf O Hf O O O O Hf O O O O O Hf Hf Hf O Hf O Hf O O O O O Hf Hf O Hf Hf Hf O Hf O Hf O O O Dy O Dy O Dy Dy O O Dy O Dy Dy O O Dy O O Dy Dy O O O O Dy O O Dy O", "tags": "100110101110011100010110001110011100100000011001011110001000101100111110121121111111111222122111222222212111222122212121222111112221211222211122111111111111111111111111111111", "positions_angstrom": [[2.732, 4.716, 12.062], [8.084, 5.656, 6.877], [2.458, 1.23, 8.074], [1.347, 0.664, 12.38], [4.063, 6.236, 10.253], [4.621, 7.228, 5.782], [2.137, 3.104, 10.142], [8.967, 0.831, 7.462], [5.648, 8.915, 13.485], [6.11, 8.269, 10.9], [2.615, 3.184, 11.655], [7.81, 8.662, 7.079], [7.625, 8.585, 8.712], [8.675, 6.888, 10.978], [3.064, 6.266, 11.566], [6.729, 9.35, 9.872], [8.011, 5.58, 8.506], [2.859, 3.557, 6.044], [8.404, 7.239, 6.55], [6.301, 4.898, 12.869], [5.014, 1.647, 7.52], [5.448, 4.27, 14.067], [10.263, 3.767, 13.013], [6.356, 9.006, 6.447], [0.539, 3.223, 8.242], [4.599, 8.04, 8.246], [5.501, 2.789, 11.258], [9.186, 4.472, 10.597], [6.395, 6.483, 12.889], [5.016, 5.669, 6.196], [3.93, 6.607, 8.672], [7.358, 0.011, 10.877], [1.238, 7.377, 9.482], [3.499, 6.985, 12.899], [9.648, 1.973, 6.513], [4.716, 5.544, 7.774], [0.948, 0.674, 10.805], [10.43, 6.488, 9.23], [6.643, 5.344, 6.112], [5.637, 10.237, 9.036], [2.336, 6.854, 8.43], [2.965, 3.714, 7.656], [6.07, 1.26, 8.667], [6.216, 1.84, 12.384], [6.479, 8.022, 12.465], [10.417, 3.417, 6.723], [4.815, 8.59, 6.716], [9.336, 8.054, 11.901], [9.85, 0.458, 8.756], [9.613, 9.332, 10.941], [8.012, 8.5, 12.768], [1.888, 2.214, 12.724], [1.716, 6.996, 10.983], [3.967, 4.629, 5.45], [7.546, 1.38, 8.02], [0.984, 8.976, 9.322], [7.673, 1.072, 12.085], [3.644, 0.997, 6.932], [3.87, 9.921, 6.501], [9.304, 4.615, 6.493], [5.764, 4.36, 11.427], [1.226, 3.705, 5.741], [9.048, 5.845, 9.771], [9.052, 3.699, 12.016], [8.76, 9.914, 6.674], [3.258, 1.998, 5.685], [0.077, 10.143, 9.928], [7.973, 0.734, 13.608], [5.96, 2.366, 9.806], [7.776, 4.191, 12.995], [8.662, 2.191, 11.489], [2.073, 2.758, 8.608], [6.382, 7.307, 19.102], [3.612, 9.148, 23.231], [10.564, 1.424, 20.741], [8.685, 7.779, 21.351], [1.859, 8.034, 23.517], [3.336, 6.002, 20.115], [1.798, 8.387, 21.309], [3.242, 0.962, 17.648], [8.255, 2.741, 18.926], [0.877, 8.495, 18.426], [5.205, 2.738, 21.485], [2.221, 6.44, 15.811], [3.963, 1.222, 20.708], [3.672, 4.364, 21.11], [4.412, 9.865, 20.176], [10.61, 0.121, 24.619], [8.858, 4.219, 25.046], [5.357, 4.218, 25.053], [1.877, 3.218, 15.878], [8.861, 1.413, 24.994], [1.862, 9.473, 25.043], [5.418, 7.814, 21.448], [6.413, 4.527, 18.386], [5.67, 5.058, 20.762], [10.609, 9.149, 23.23], [8.858, 9.471, 25.045], [5.359, 6.662, 24.996], [3.611, 5.368, 24.622], [10.606, 1.372, 23.035], [3.612, 0.118, 24.622], [1.856, 6.663, 24.988], [10.686, 1.458, 18.658], [1.855, 1.414, 24.992], [10.335, 8.456, 20.3], [10.413, 4.724, 20.899], [9.276, 2.92, 21.356], [7.11, 0.119, 24.622], [3.612, 3.899, 23.231], [8.858, 2.783, 23.52], [9.685, 10.284, 20.826], [7.106, 3.9, 23.232], [3.611, 1.372, 23.04], [5.36, 9.47, 25.049], [8.997, 1.488, 17.516], [7.104, 6.622, 23.04], [10.831, 6.479, 20.126], [7.107, 9.15, 23.23], [1.713, 3.82, 21.449], [10.609, 6.621, 23.035], [8.858, 8.034, 23.519], [7.108, 5.368, 24.624], [5.224, 1.196, 17.286], [8.341, 5.104, 20.259], [4.943, 5.981, 18.332], [3.538, 9.196, 15.216], [9.695, 8.218, 17.125], [1.862, 4.221, 25.045], [3.611, 6.622, 23.038], [5.363, 1.413, 24.998], [5.731, 1.521, 19.328], [8.861, 6.66, 24.989], [6.687, 3.336, 19.99], [7.062, 6.598, 20.925], [10.61, 3.897, 23.23], [5.359, 8.032, 23.52], [1.861, 2.783, 23.518], [10.61, 5.369, 24.618], [9.937, 6.309, 17.239], [3.59, 8.034, 20.566], [5.181, 9.55, 17.479], [5.358, 2.782, 23.522], [7.108, 1.374, 23.038], [7.307, 0.509, 17.53], [8.085, 8.519, 15.894], [0.186, 2.52, 14.741], [0.146, 0.64, 13.404], [3.614, 4.772, 15.602], [8.697, 3.134, 16.223], [1.944, 7.89, 14.248], [2.013, 2.78, 18.063], [8.794, 8.823, 18.805], [5.279, 2.981, 16.423], [1.566, 6.221, 18.177], [3.308, 4.813, 17.746], [8.674, 4.698, 17.967], [5.832, 8.432, 15.772], [3.47, 7.719, 18.509], [0.557, 8.854, 15.742], [9.357, 9.688, 14.434], [0.364, 4.215, 18.958], [2.441, 10.054, 12.718], [6.639, 9.567, 19.147], [4.313, 0.046, 13.702], [2.017, 1.074, 20.752], [5.605, 0.732, 15.262], [9.862, 0.788, 15.893], [5.201, 6.431, 16.437], [2.71, 9.368, 17.268], [4.012, 2.371, 11.626], [3.544, 3.016, 19.678], [6.766, 2.608, 14.907], [10.432, 7.969, 13.053]]}, "notes_on_the_results": {"known_limit": "Where our DFT code holds a lanthanide's 4f shell in the core, it uses pslibrary's PAW files with an added f projector. That projector was set by agreement with VASP, so a repeat in VASP isn't wholly independent. "}, "run_times": ["melt and quench of 2 cells with the learned potential PET-MAD, 64 runs (174 atoms): 2,479 to 5,408 s each on 4 vCPUs (AMD EPYC, Intel Xeon).", "r²SCAN relaxation in our DFT code, 127 runs (174 atoms): 151 to 1,354 s each on 16 vCPUs (AMD EPYC, Intel Xeon).", "HSE06 single point in our DFT code, 4 runs (174 atoms): 646 to 1,273 s each on 16 vCPUs (AMD EPYC, Intel Xeon)."]}